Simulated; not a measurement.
{"formula": "PtSeO3", "space_group": "P2_1/m", "property": "Bader charges", "method": {"name": "r²SCAN+rVV10, with Bader's analysis of the density", "program": "our DFT code", "known_error": "In our tests on over 100 crystals, our DFT code's and VASP's mean charges of an element differed by 0.01 e in the median, and by about 0.3 e at most, in perchlorates, where our DFT code's match a calculation with all the electrons."}, "notes": ["Sites are numbered by element in the order of the structure's list, and are given only where an element's atoms differ by 0.05 e or more.", "A Bader charge is not an oxidation state: in a salt it's usually smaller, and in an alloy it also counts how the atoms share the space.", "Our own script averages the atoms' charges, and gives any maximum of the density on a bond between two like atoms of a non-metal or metalloid to those atoms.", "The values leave out spin–orbit coupling.", "The remaining notes are on the crystal's structure and ground state.", "In our tests on compounds of Rh, Ir, Pd, Pt or Au with oxygen or a halogen, the gap in r²SCAN+rVV10 was typically 30 to 50% narrower than HSE06's, which may itself be too wide."], "values": {"mean_charges_e": {"Pt": 0.97, "Se": 2.05, "O": -1.01}, "charges_of_unlike_sites_e": {"O1": -0.95, "O2": -1.04}, "mean_basin_volumes_Å3": {"Pt": 20.7, "Se": 14.8, "O": 12.4}}, "structure": {"cell": {"a": 4.091, "b": 6.773, "c": 5.256, "beta": 88.07}, "sites": [["Pt", "2a", 0, 0, 0], ["Se", "2e", 0.4951, 0.25, 0.6421], ["O", "2e", 0.2632, 0.25, 0.9481], ["O", "4f", 0.2672, 0.551, 0.3053]], "relaxed_in": "r²SCAN+rVV10", "starting_structure": "a calculated one from the Alexandria database"}, "ground_state": {"method": "r²SCAN+rVV10", "program": "our DFT code", "energy_above_hull_meV_per_atom": 79, "magnetic_order": "none"}, "run_times": {"this_property": ["Our DFT code, r²SCAN+rVV10 single point with Bader charges (10 atoms, 280 k-points): 10 s on 16 vCPUs (AMD EPYC)."]}}